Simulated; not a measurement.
{"formula": "BaSn2O3", "space_group": "C2", "property": "effective masses", "method": {"name": "r²SCAN without spin–orbit coupling or phonons, as the bare bands' conductivity masses, averaged over each edge's carriers at 300 K", "program": "The DFT code and BoltzTraP2 26.3.1", "known_error": "In our tests against HSE06 with spin–orbit coupling, r²SCAN's mean masses were 8% off for the electrons of 12 semiconductors and 13% off for the holes of nine, which were mostly too light."}, "notes": ["A carrier's mass is the harmonic mean over directions.", "The distance to the next band is the least at one k-point, among the states within 0.1 eV of the edge.", "Spin–orbit coupling on its heavy atoms can change the masses markedly.", "Coordinates of k are in the reciprocal axes of the conventional cell.", "The remaining notes are on the crystal's structure and ground state.", "The gap in r²SCAN is typically 20 to 30% too narrow, by our tests."], "caution": "The crystal's structure or ground state is in some doubt; see the notes after the results.", "structure": {"cell": {"a": 10.731, "b": 5.851, "c": 8.148, "beta": 92.01}, "sites": [["Ba", "2a", 0, 0, 0], ["Ba", "2b", 0, -0.0066, 0.5], ["Sn", "4c", 0.1772, 0.5013, 0.7225], ["Sn", "4c", 0.1781, 0.4699, 0.1982], ["O", "4c", 0.1396, 0.8496, 0.7587], ["O", "4c", 0.1401, 0.1289, 0.2627], ["O", "4c", 0.163, 0.3767, 0.9549]], "relaxed_in": "r²SCAN", "starting_structure": "a calculated one from the Open Quantum Materials Database"}, "values": {"electron_mass_mₑ": 0.98, "electron_masses_by_direction_mₑ": {"along b": 0.73, "at 15° from c": 0.83, "at 15° from the normal to the bc plane": 2.1}, "electron_density_of_states_mass_mₑ": 2.8, "effective_density_of_conduction_states_at_300_K_per_cm3": 1.2e+20, "conduction_bottom_at": "near k = (0.74, 0.39, −0.02)", "distance_to_the_next_conduction_band_eV": 0.63, "hole_mass_mₑ": 2.7, "hole_masses_by_direction_mₑ": {"at 9° from the normal to the ab plane": 1.4, "at 9° from a": 4.0, "along b": 6.6}, "hole_density_of_states_mass_mₑ": 5.9, "effective_density_of_valence_states_at_300_K_per_cm3": 3.6e+20, "valence_top_at": "near k = (0.33, 0.01, −0.06)", "distance_to_the_next_valence_band_eV": 0.44}, "ground_state": {"method": "r²SCAN", "program": "dft", "energy_above_hull_meV_per_atom": 92, "magnetic_order": "none"}, "notes_on_the_results": {"notes": ["The remaining notes are on the crystal's structure and ground state.", "Another structure of this formula, one from OQMD in space group C2/c, lies 8 meV per atom below the crystal."]}, "run_times": {"this_property": ["r²SCAN single point with band energies, 2 runs (12 atoms, 36 k-points): 16 s (bands at 2 k-points) and 43 s (bands at 58 k-points) on 4 vCPUs (AMD EPYC).", "r²SCAN single point with band energies, 4 runs (12 atoms, 36 k-points): from 28 s (bands at 277 k-points) to 32 s (bands at 320 k-points) on 16 vCPUs (AMD EPYC), summing to 2.0 min.", "BoltzTraP2, band interpolation and Boltzmann transport (12 atoms, 3 bands, 555 irreducible k-points): 4 s on 4 vCPUs (Intel Xeon).", "Together these used 36 vCPU-minutes."]}}